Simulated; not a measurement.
{"formula": "Ag2CdGeTeSe3", "space_group": "Cm", "property": "surface energy and band edges", "of": {"face": "(1 1 0)", "terminations": ["half a plane of Se, with Cd at 0.90 Å beneath it as cut", "half a plane of Se, with Ag at 0.73 Å and Se at 1.15 Å beneath it as cut"]}, "method": {"name": "r²SCAN+rVV10 on a slab, with HSE06 for the band edges that are marked so", "program": "dft", "known_error": "In our tests on ten faces, ionisation energies were on average 0.4 eV off in HSE06 and 0.8 in r²SCAN, and up to 1.1 and 1.7 too low (MgO), and seven faces' affinities 0.3 and 0.4 eV off on average, and up to 0.9 and 1.2; the surface energy is untested."}, "notes": ["The cut leaves half of one plane on each side, and a face that ends in a whole plane can have very different values.", "The cut breaks 3.7 Cd–Se (2.68 to 2.69 Å), 2.5 Ag–Se (2.60 to 2.64 Å), 2.5 Ag–Te (2.77 Å) and 1.2 Ge–Se (2.39 Å) bonds per nm², for the two new faces together.", "The slab's two sides differ, so its energy and stress are their means, and any pair of numbers is in the order of the terminations.", "The slab is bare and stoichiometric. A learned potential (PET-OMat) chose its cut and starting positions, from which r²SCAN+rVV10 relaxed it, with its middle held. A reconstruction may have been missed.", "The values leave out spin–orbit coupling.", "The remaining notes are on the crystal's structure and ground state.", "r²SCAN+rVV10 puts Cu's and Ag's filled d levels too high, so such a compound's gap is typically 0.6 to 1.1 eV too narrow, and can close."], "caution": "Some of these results are doubtful; see the notes after them.", "values": {"mean_surface_energy_J_per_m2": 0.51, "ionisation_energy_eV": [5.34, 5.75], "electron_affinity_eV": [5.17, 5.57], "ionisation_energy_hse06_eV": [5.65, 6.08], "electron_affinity_hse06_eV": [4.95, 5.38], "mean_tensile_surface_stress_averaged_over_directions_N_per_m": 0.3, "outer_atoms_move_out_from_slab_middle_A": [{"Se": -0.12}, {"Se": 0.1}]}, "structure": {"cell": {"a": 8.529, "b": 8.358, "c": 7.38, "beta": 124.12}, "sites": [["Ag", "4b", 0, 0.2287, 0], ["Cd", "2a", 0.4705, 0, 0.4801], ["Ge", "2a", 0.9653, 0, 0.4816], ["Te", "2a", 0.3313, 0, 0.7476], ["Se", "2a", 0.8499, 0, 0.7087], ["Se", "4b", 0.3644, 0.2721, 0.2451]], "relaxed_in": "r²SCAN+rVV10", "starting_structure": "a calculated one from the Open Quantum Materials Database", "slab": {"atoms": 64, "thickness_A": 21.6, "surface_cell": {"a": 7.38, "b": 11.24, "gamma": 103.3}}}, "ground_state": {"method": "r²SCAN+rVV10", "program": "dft", "energy_above_hull_meV_per_atom": 40, "magnetic_order": "none"}, "notes_on_the_results": {"notes": ["Relaxing forms new Cd–Se bonds of 2.65 Å in place of severed ones.", "It moves Cd atoms by up to 2.5 Å, so the values are of a face that has rearranged, and may no longer end as it was cut.", "Another cut of this face gives 0.44 J/m², as the mean of its two sides."]}, "run_times": {"this_property": ["The learned potential PET-OMat, first guess at the structure, which DFT may not use (8 atoms): 13 s on 4 vCPUs (AMD EPYC).", "The learned potential PET-OMat, screening and relaxations of candidate slabs, 4 runs (at most 128 atoms): from 48 s (1 face) to 3.6 min (14 faces) on 16 vCPUs, summing to 6.7 min.", "r²SCAN+rVV10 single point, 30 runs: from 21 s (32 atoms, 6 k-points, cell with vacuum) to 9.7 min (96 atoms, 25 k-points, cell with vacuum) on 16 vCPUs, summing to 77 min.", "r²SCAN+rVV10 single point, 2 runs (8 atoms, 150 k-points): 17 to 21 s each on 4 vCPUs (AMD EPYC).", "r²SCAN+rVV10 relaxation in a fixed cell, 7 runs (cell with vacuum): from 64 s (32 atoms, 8 k-points, 6 steps) to 3.7 min (64 atoms, 6 k-points, 9 steps) on 16 vCPUs (AMD EPYC), summing to 16 min.", "r²SCAN+rVV10 single point with band energies, 3 runs (cell with vacuum): from 3.5 min (48 atoms, 15 k-points, bands at 22 k-points) to 3.8 min (64 atoms, 12 k-points, bands at 17 k-points) on 16 vCPUs (AMD EPYC), summing to 11 min.", "r²SCAN+rVV10 single point with band energies, 2 runs (8 atoms, bands at 1 k-point): 16 s (75 k-points) and 19 s (100 k-points) on 4 vCPUs (AMD EPYC).", "HSE06 single point with band energies, 2 runs (8 atoms, 75 k-points): 38 s (bands at 1 k-point) and 47 s (bands at 5 k-points) on 16 vCPUs (AMD EPYC).", "HSE06 single point, 2 runs: 2.2 min (8 atoms, 75 k-points) and 24 min (32 atoms, 6 k-points, cell with vacuum) on 16 vCPUs.", "HSE06 single point, 2 runs (48 atoms, 6 k-points, cell with vacuum): 43 to 51 min each on 32 vCPUs (AMD EPYC).", "Together these used 87 vCPU-hours.", "These runs were for 7 cuts of its faces together."]}}